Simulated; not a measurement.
{"property": "adsorption energy", "adsorbate": "BuOH", "adsorbate_name": "butanol", "adsorbate_formula": "C4H10O", "surface": "bare TiN(100)", "series": ["Adsorption of water and the alcohols, ROH, on bare TiN(100), changing the group R", "Adsorption of butyl compounds, BuX, on bare TiN(100), changing the head group X", "Adsorption of BuOH on the metals, nitrides and oxides that meet in selective deposition, changing the surface"], "definition": "The energy of the slab with one adsorbate, less those of the relaxed clean slab and the free adsorbate, so that a negative one means binding. It has no zero-point, thermal or spin–orbit term.", "method": "Plane-wave PAW DFT, with a dipole correction and Gaussian smearing of 0.2 eV, extrapolated to none. r²SCAN+rVV10 relaxed the slabs at a cutoff of 570 eV with a shifted 2×2 mesh, and their energies are single points with a Γ-centred 3×3 mesh. rev-vdW-DF2 and vdW-DF2 each relaxed the lowest structure and its references again, with no search of its own (so a looser form may be lower in it) and with the slab scaled to its own lattice, at 510 eV (570 for vdW-DF2). The free adsorbate is in a box, at Γ with 0.01 eV of smearing, relaxed from a conformer that the learned potential OrbMol chose. The DFT code's cutoffs are the middle of a smooth edge, and its single points have its search for lower electronic states. The slab's runs have no spin.", "slab": "The slab was cut from the bulk crystal, with 4 atomic layers. The lowest 2 are held at the bulk's places. Its cell has 52 Ti and 52 N, and one adsorbate on one side, which is 0.86 per nm².", "search": "The learned potential PET-MAD with D3 and another learned potential proposed poses from 240 starts and 48 further moves. DFT took a few steps in 10 trials, and went on to relax 4. The search was for the whole molecule, and didn't look for its reactions, whose products may lie much lower. Starts were put in contact, so a barrier may lie between the gas and a structure here.", "known_errors": "Against 5 measured energies of small molecules on RuO₂, IrO₂ and TiN, r²SCAN+rVV10 failed our check. It missed them by 0.47 eV on average (41% of their mean), mostly binding too strongly. The other methods' errors in the energies were 31% in rev-vdW-DF2, 17% in vdW-DF2 and 36% in RPBE. Against the RPA on its own structures, on Cu, Ru, Mo and TiN, r²SCAN+rVV10 bound molecules more strongly by 0.42 eV on average (44%, in 38 cases), and atoms and radicals by 0.45 eV (12%, in 17). rev-vdW-DF2 did so by 21% and 13%. In 70 random cases, two searches that were at least as thorough as this one differed by over 0.05 eV in five (by up to 1.2 eV, or about 50%), and in a sixth only one of them found a minimum with the molecule whole. So a lower structure is missed in a few per cent or more. In 25 cases, 1.3 to 2 times the area moved the energy by 0.02 eV on average (1%), and 0.19 at most. On ten metallic faces two more held layers moved CO's and O's energies by 0.06 eV on average (2%), and by 0.13 at most. ", "adsorption_energy_eV": {"r²SCAN+rVV10": -1.11, "rev-vdW-DF2": -0.94, "vdW-DF2": -0.87}, "agreement": "The 3 functionals agree on the sign. They span 0.24 eV, or 22% of r²SCAN+rVV10's value.", "log10_of_the_desorption_rate_per_s": {"about": "Only an estimate, which takes the binding energy for the barrier. Its prefactor of 1e16 per second is assumed, and could be off by two or three powers of ten. Each 0.1 eV of error in the energy is about another, and r²SCAN+rVV10 mostly binds too strongly, so the true rate is probably higher, and may lie outside the range. A reaction may come first.", "150 °C": {"r²SCAN+rVV10": 3, "range_over_the_functionals": [3, 6]}, "300 °C": {"r²SCAN+rVV10": 6, "range_over_the_functionals": [6, 8]}}, "in_r²SCAN+rVV10": {"geometry": {"about": "A bond here is a distance within 0.4 Å of the sum of two covalent radii, or 0.3 Å with H.", "binding": "Its O is bonded to 1 Ti of the surface. It donates 1 hydrogen bond.", "bonds_to_the_surface": {"adsorbate O (which had bonds to 1 C and 1 H) to surface Ti (which had 5 N among its neighbours)": {"ang": [2.28], "bond_index_ICOBI": [0.22]}}, "hydrogen_bonds_ang": [{"adsorbate O–H···N": 2.23}], "height_of_its_lowest_O_over_the_outermost_N_and_Ti_ang": 2.25, "its_most_changed_bonds_free_and_adsorbed_ang": {"C–O": [[1.427, 1.44]], "O–H": [[0.96, 0.972]]}, "angles_free_and_adsorbed_deg": {"at its bonded O": [[108.3], [109.3]]}, "largest_move_in_the_slab_but_for_H_ang": {"Ti": 0.07}, "shortest_distance_to_its_periodic_images_ang": 5.42}, "parts_of_the_energy_eV": {"straining_the_slab": 0.05, "straining_the_adsorbate": 0.04, "between_its_periodic_images_without_the_slab": 0.0, "joining_the_two_in_those_shapes": -1.2}, "rVV10's_term_within_the_whole_eV": -0.44, "bader_charges_e": {"net_on_the_adsorbate's_atoms": -0.05, "at_its_closest_bonds_before_and_after": {"adsorbate O (which had bonds to 1 C and 1 H)": [-1.12, -1.17], "surface Ti (which had 5 N among its neighbours)": [1.84, 1.89]}}, "dipole_of_the_free_adsorbate_debye": 1.44, "work_function_clean_and_covered_eV": [2.78, 2.26], "d_band_centre_of_the_clean_site_from_the_fermi_level_eV": {"Ti": 0.83}, "other_relaxed_structures": [{"binding": "Its O is bonded to 1 Ti of the surface.", "closest_bonds": ["adsorbate O (which had bonds to 1 C and 1 H) to surface Ti (which had 5 N among its neighbours), 2.25 Å"], "energy_from_the_same_zero_eV": -1.09}], "structure": {"about": "In Å, from the slab's nearest atom, with z along the outward normal.", "cell_ang": [[10.77, 0.0, 0.0], [0.0, 10.77, 0.0], [0.0, 0.0, 27.0]], "adsorbate": ["C -1.21 5.87 3.27", "C -1.10 4.36 3.34", "C 0.34 3.88 3.17", "C 0.50 2.38 3.13", "O -0.39 1.82 2.15", "H -0.72 6.26 2.37", "H -2.25 6.21 3.27", "H -0.70 6.35 4.12", "H -1.71 3.91 2.55", "H -1.50 3.99 4.29", "H 0.74 4.31 2.25", "H 0.97 4.27 3.98", "H 1.54 2.12 2.87", "H 0.26 1.94 4.10", "H -0.20 0.87 2.04"], "nearest_atoms_of_the_slab": ["N 0.00 0.00 0.00", "Ti -0.42 2.11 -0.11", "Ti 1.24 4.57 -0.18", "Ti -1.25 6.22 -0.17", "N -0.83 4.16 -0.04", "N 0.83 6.64 -0.02", "N 1.67 2.50 -0.03", "Ti -2.91 3.74 -0.18", "N -2.50 1.67 -0.04", "Ti -2.08 -0.40 -0.18", "Ti 2.08 0.42 -0.18", "N -1.66 8.30 -0.02", "N -3.32 5.81 -0.02", "N 3.31 4.98 -0.02", "Ti 0.41 8.70 -0.17", "Ti 3.73 2.91 -0.18"]}}, "as_the_other_functionals_relaxed_it": {"rev-vdW-DF2": {"lattice_longer_by_percent": 0.1, "binding": "Its O is bonded to 1 Ti of the surface.", "bond_from_its_O_to_Ti_ang": 2.29}, "vdW-DF2": {"lattice_longer_by_percent": 2.5, "binding": "Its O is bonded to 1 Ti of the surface.", "bond_from_its_O_to_Ti_ang": 2.35}}, "orbital_levels_from_the_vacuum_eV": {"about": "An empty level within 1.2 eV of the vacuum is left out.", "r²SCAN+rVV10": {"free_adsorbate": {"highest_filled": -6.48}}}, "runs_below": "They are those on the slab with its adsorbate, and any that ran out of memory. The references' had like inputs, and are left out with their warnings. The first steps were stopped after six on purpose, which the DFT code can call a failure.", "run_times": ["relaxations with a learned potential, and not DFT (119 atoms): 29 s on one shared H100.", "search for poses with the learned potential PET-MAD-S 1.6.0 and D3 (119 atoms): 1,846 s on 16 vCPUs (AMD EPYC).", "r²SCAN+rVV10 first steps from several poses in the DFT code, 3 runs (119 atoms): 650 to 1,305 s each on 8 vCPUs (AMD EPYC).", "r²SCAN+rVV10 relaxation, 4 runs (119 atoms): 137 to 882 s each on 8 vCPUs (AMD EPYC).", "r²SCAN+rVV10 single point, 2 runs (119 atoms): 269 to 550 s each on 16 vCPUs (AMD EPYC).", "run in the DFT code that needed more memory: 362 s on 8 vCPUs (AMD EPYC).", "rev-vdW-DF2 relaxation (119 atoms): 519 s on 8 vCPUs (AMD EPYC).", "rev-vdW-DF2 single point (119 atoms): 86 s on 16 vCPUs (AMD EPYC).", "vdW-DF2 relaxation (119 atoms): 905 s on 8 vCPUs (AMD EPYC).", "vdW-DF2 single point (119 atoms): 115 s on 16 vCPUs (AMD EPYC)."]}